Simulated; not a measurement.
{"formula": "NiCr2TiO6", "space_group": "R3", "property": "spontaneous polarisation and its reversal", "method": {"name": "r²SCAN+U (U = 2.4 eV on Ni, 1 eV on Cr and 1.4 eV on Ti), by the Berry phase along a path from a relaxed non-polar structure, at 0 K", "program": "The DFT code, with our own scripts for that structure, the path, the branch and the barrier", "known_error": "In our tests on 22 ferroelectric phases, the polarisation at 0 K was typically 28% from the one measured at finite temperature and usually too high, by half or more in all five with barriers under 5 meV per atom. At worst it was 6.6 times the measured one in SrBi₂Ta₂O₉ and 3.5 times in Sn₂P₂S₆, or 1.9 and 2.3 times other published values, which we took up only after seeing those misses. No measurement tests the barrier or the field."}, "notes": ["The polarisation is the change from the reference, a non-polar structure halfway to the reversed crystal, on the one branch that the Berry phase follows over 7 points of a path from there to the crystal, which are interpolated and not relaxed. It is the charge that this route carries, and one that moves other atoms, or turns whole molecules, can give another size or the opposite sign.", "The reference was relaxed with its symmetry held, and is given with its own axes, origin and order of sites.", "The shifts of the crystal's sites run from the reference to the crystal, and are measured from the mean of the O atoms.", "The reference is the top of the path. Another route could be easier.", "The ideal field comes from the path's steepest slope of the energy against the polarisation, with the whole crystal turning over at once. Real crystals switch at far lower fields, by moving the walls between domains, if they don't break down first.", "Of five far references that were found, DFT was given only the two that a learned potential, PET-OMat, chose after relaxing each itself. No value here is the potential's.", "References were sought only in the crystal's primitive cell. An antipolar order that needs a larger cell wasn't tried, and could lie far lower, even below the crystal.", "The remaining notes are on the crystal's structure and ground state.", "In our tests on oxides, the gap in r²SCAN with a U missed measured ones by 0.5 eV on average, and was about as often too wide as too narrow.", "r²SCAN+U can choose the wrong magnetic order, or give one to a crystal that really has none."], "caution": "Some of these results are doubtful; see the notes after them.", "values": {"spontaneous_polarisation_μC_per_cm2": 92.4, "switching_barrier_upper_bound_meV_per_atom": 237, "polar_well_depth_upper_bound_meV_per_atom": null, "ideal_switching_field_upper_bound_MV_per_cm": 64.8, "its_components_along_the_axes_μC_per_cm2": {"c": 92.4}, "quanta_between_branches_μC_per_cm2": {"c": 221}, "shifts_along_the_polarisation_Å": {"Ni": 0.84, "Cr1": 0.17, "Cr2": 0.18, "Ti": 0.82, "O1": 0.03, "O2": -0.03}, "reference_band_gap_eV": 1.85, "reference_energy_above_the_crystal_meV_per_atom": 237, "reference_structure": {"space_group": "R32", "cell": {"a": 5.148, "c": 13.159}, "sites": [["Ni", "3a", 0, 0, 0], ["Cr", "6c", 0, 0, 0.2518], ["Ti", "3b", 0, 0, 0.5], ["O", "9d", 0.6283, 0, 0], ["O", "9e", 0.3535, 0, 0.5]]}}, "structure": {"cell": {"a": 5.01, "c": 13.675}, "sites": [["Ni", "3a", 0, 0, 0], ["Cr", "3a", 0, 0, 0.2029], ["Cr", "3a", 0, 0, 0.6997], ["Ti", "3a", 0, 0, 0.4987], ["O", "9b", 0.0013, 0.3136, 0.1072], ["O", "9b", 0.0416, 0.6777, 0.2697]], "relaxed_in": "r²SCAN+U (U = 2.4 eV on Ni, 1 eV on Cr and 1.4 eV on Ti)", "starting_structure": "a calculated one from the Alexandria database"}, "ground_state": {"method": "r²SCAN+U", "program": "dft", "energy_above_hull_meV_per_atom": 16, "magnetic_order": "ferrimagnetic"}, "notes_on_the_results": {"notes": ["Those differ slightly, which adds to the error of any difference between the runs, and can by itself fail a check.", "The path has a gap at every point that was calculated.", "Another reference, in space group R-3, lies 88.8 meV per atom above the crystal. It gives no polarisation, since the electrons' state and its Berry phase couldn't be followed smoothly to it.", "The lowest reference did relax, but we give no depth for the polar well where a calculation on its route failed or is in doubt.", "The search went on to far references, which take a large shear, or a shift of over 1.2 Å for some atom or 0.56 Å as a root mean square. Their paths' values are printed only for comparison, since a real crystal may well not switch by so long a route.", "A far one, in space group C2/m, lies 424 meV per atom above the crystal. Its unrelaxed path's barrier is 537 meV per atom, and it carries 18.1 μC/cm².", "A far one, in space group R-3m, lies 1015 meV per atom above the crystal. It gives no polarisation, since it came out with no gap, or one under 0.15 eV, which in a magnet may be a failing of the calculation."]}, "run_times": {"this_property": ["r²SCAN+U relaxation, 2 runs (10 atoms, 108 k-points, spin-polarised): 18 s (6 steps) and 21 s (9 steps) on 4 vCPUs (AMD EPYC).", "r²SCAN+U relaxation, 6 runs (10 atoms, spin-polarised): from 13 s (98 k-points, 9 steps) to 27 s (441 k-points, 2 steps) on 16 vCPUs (AMD EPYC), summing to 2.0 min.", "r²SCAN+U single point (10 atoms, 7×7×7 k-mesh, spin-polarised): 19 s on 4 vCPUs (AMD EPYC).", "r²SCAN+U single point (10 atoms, 432 k-points, spin-polarised): 9 s on 16 vCPUs (AMD EPYC).", "r²SCAN+U single point with band energies, 6 runs (10 atoms, spin-polarised): from 10 s (432 k-points, bands at 7 k-points) to 40 s (441 k-points, bands at 657 k-points) on 16 vCPUs (AMD EPYC), summing to 2.0 min.", "r²SCAN+U single point with band energies (10 atoms, 7×7×7 k-mesh, bands at 15 k-points, spin-polarised): 18 s on 4 vCPUs (AMD EPYC).", "r²SCAN+U single point with Berry-phase polarisation, 18 runs (10 atoms, 7×7×7 k-mesh, spin-polarised): 24 to 42 s each on 4 vCPUs (AMD EPYC), summing to 9.8 min.", "r²SCAN+U single point with Berry-phase polarisation, 17 runs (10 atoms, 7×7×7 k-mesh, spin-polarised): 24 to 52 s each on 16 vCPUs (AMD EPYC), summing to 8.8 min.", "The learned potential PET-OMat, screening of polarisation-switching paths (10 atoms, 5 paths): 21 s on 4 vCPUs (AMD EPYC).", "r²SCAN+U single point with Berry-phase polarisation (10 atoms, 7×7×7 k-mesh, spin-polarised): 60 s on 16 vCPUs (AMD EPYC).", "Together these used 4.5 vCPU-hours."]}}